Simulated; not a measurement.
{"formula": "Zr4SnSb7", "space_group": "Pm", "property": "Mössbauer parameters", "of": {"nucleus": "121Sb"}, "method": {"name": "r²SCAN", "program": "dft", "known_error": "In our tests its isomer shifts missed 16 measured ones by 0.5 mm/s on average, and its quadrupole couplings missed 83 measured ones of various elements, three of them Sb's, by 10% in the median."}, "notes": ["The parameters are for atoms at rest. Velocities are for the γ ray of 37.13 keV. The coupling is eQVzz, for the ground level's tabulated quadrupole moment Q of −543 mb (Stone, IAEA, INDC(NDS)-0833, 2021). A site's number counts its element's sites in the structure's order.", "The isomer shift is against InSb, from the density at the nucleus by a straight line that is fitted to the measured shifts of 16 sites. In our tests that line put InSb itself at +0.47 mm/s, and not at zero. How well it ranks similar crystals hasn't been tested.", "Spin–orbit coupling is left out, which can move the gradients at and beside Sn and Sb. In our tests it moved some heavy elements' by next to nothing, and Bi's in Bi₂Se₃ by over half."], "structure": {"cell": {"a": 7.401, "b": 4.017, "c": 9.76, "beta": 90}, "sites": [["Zr", "1a", 0, 0, 0], ["Zr", "1a", 0.5003, 0, 0.1807], ["Zr", "1b", 0.0231, 0.5, 0.5035], ["Zr", "1b", 0.5246, 0.5, 0.6759], ["Sn", "1a", 0.3967, 0, 0.8869], ["Sb", "1a", 0.3326, 0, 0.4891], ["Sb", "1a", 0.8332, 0, 0.6922], ["Sb", "1a", 0.8952, 0, 0.2949], ["Sb", "1b", 0.139, 0.5, 0.7969], ["Sb", "1b", 0.1911, 0.5, 0.1892], ["Sb", "1b", 0.6317, 0.5, 0.3854], ["Sb", "1b", 0.6846, 0.5, 0.9878]], "relaxed_in": "r²SCAN", "starting_structure": "a guess, made by putting other elements into another crystal's structure, and relaxing or resizing it with learned potentials"}, "values": {"sites": {"Sb1": {"isomer_shift_mm_per_s": 0.38, "quadrupole_coupling_mm_per_s": -4.71, "Vzz_1e21_V_per_m2": 10.7, "asymmetry": 0.58, "Vzz_axis": "at 52° to its shortest bond (to Zr)"}, "Sb2": {"isomer_shift_mm_per_s": 0.32, "quadrupole_coupling_mm_per_s": -4.5, "Vzz_1e21_V_per_m2": 10.3, "asymmetry": 0.44, "Vzz_axis": "at 50° to its shortest bond (to Zr)"}, "Sb3": {"isomer_shift_mm_per_s": -0.58, "quadrupole_coupling_mm_per_s": 13.48, "Vzz_1e21_V_per_m2": -30.8, "asymmetry": 0.21, "Vzz_axis": "at 88° to its shortest bond (to Sb)"}, "Sb4": {"isomer_shift_mm_per_s": 0.12, "quadrupole_coupling_mm_per_s": 10.09, "Vzz_1e21_V_per_m2": -23.0, "asymmetry": 0.22, "Vzz_axis": "at 89° to its shortest bond (to Sn)"}, "Sb5": {"isomer_shift_mm_per_s": 0.29, "quadrupole_coupling_mm_per_s": -5.44, "Vzz_1e21_V_per_m2": 12.4, "asymmetry": 0.45, "Vzz_axis": "at 56° to its shortest bond (to Zr)"}, "Sb6": {"isomer_shift_mm_per_s": -0.48, "quadrupole_coupling_mm_per_s": 13.64, "Vzz_1e21_V_per_m2": -31.1, "asymmetry": 0.2, "Vzz_axis": "at 87° to its shortest bond (to Sb)"}, "Sb7": {"isomer_shift_mm_per_s": 0.53, "quadrupole_coupling_mm_per_s": -4.14, "Vzz_1e21_V_per_m2": 9.45, "asymmetry": 0.67, "Vzz_axis": "at 89° to its shortest bond (to Zr)"}}, "mean_isomer_shift_mm_per_s": 0.08}, "ground_state": {"method": "r²SCAN", "program": "dft", "energy_above_hull_meV_per_atom": 0, "magnetic_order": "none"}, "notes_on_the_results": {"notes": ["By Löwdin's projections, Sb3's valence shell holds 1.63 s and 3.35 p electrons, of which the p orbital along the axis of Vzz holds 1.32 electrons, and the two across it 1.01 each on average; Sb4's valence shell holds 1.57 s and 3.41 p electrons, of which the p orbital along the axis of Vzz holds 1.31 electrons, and the two across it 1.05 each on average; Sb6's valence shell holds 1.62 s and 3.36 p electrons, of which the p orbital along the axis of Vzz holds 1.32 electrons, and the two across it 1.02 each on average. These counts move charge from anions to cations, so they compare only between sites with like neighbours, and to about 0.03 electron. In our tests such counts followed large changes of a gradient, but not always those of about 10%. In a few test crystals an s electron was worth about −19 mm/s of shift, and a p electron +1."]}, "run_times": {"this_property": ["r²SCAN single point with electric field gradients, 2 runs (12 atoms): 20 s (288 k-points) and 43 s (660 k-points) on 16 vCPUs (AMD EPYC).", "r²SCAN single point (12 atoms, 288 k-points): 31 s on 16 vCPUs (AMD EPYC).", "Together these used 25 vCPU-minutes."]}}